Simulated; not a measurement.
{"formula": "CsAlVO(PO4)2·H2O", "space_group": "P2_1/c", "property": "relaxed structure and formation energy", "method": {"name": "r²SCAN+U (U = 1 eV on V)", "program": "dft", "known_error": "On oxides and halides with a U in our tests, it missed measured formation enthalpies by 0.03 eV per atom and volumes by 1% on average. Its competing phases and elements may have used any of our builds. Put on one zero, their energies agreed within 0.13 meV per atom in nine of ten, but about one magnetic run in fifty ended in another state."}, "notes": ["The hull is built from a list of measured and predicted phases of these elements, in the same method. Most of those were relaxed by a learned potential and then loosely by DFT, which in a few left the potential's cell as it was.", "The energies of the metals with a U, and of O₂, F₂ and Cl₂, each have a shift that is fitted to measured formation enthalpies.", "A label such as H1 counts that element's sites, in the structure's order.", "Our list of phases has no other structure of this formula, so none was compared.", "In our tests on six oxides and oxyhalides of Ti or V with one d electron, the gap in r²SCAN with a U was 0.1 to 0.7 eV too narrow in three, but about 0.8 too wide in the three whose measured gaps are only 0.1 to 0.2 eV.", "r²SCAN+U can choose the wrong magnetic order, or give one to a crystal that really has none.", "A U can give moments to a compound with one d electron that really has none, as it does the metal SrVO₃, and VO₂, whose ions really pair."], "caution": "Some of these results are doubtful; see the notes after them.", "structure": {"cell": {"a": 8.033, "b": 8.102, "c": 14.22, "beta": 106.65}, "sites": [["Cs", "4e", 0.171, 0.03, 0.2909], ["Al", "4e", 0.2148, 0.0354, 0.9673], ["V", "4e", 0.2868, 0.5538, 0.1418], ["H", "4e", 0.4751, 0.1462, 0.4989], ["H", "4e", 0.4728, 0.2238, 0.5989], ["P", "4e", 0.0063, 0.2229, 0.5406], ["P", "4e", 0.4975, 0.1074, 0.8542], ["O", "4e", 0.0621, 0.6185, 0.4213], ["O", "4e", 0.1011, 0.2205, 0.9654], ["O", "4e", 0.1343, 0.1451, 0.6303], ["O", "4e", 0.1465, 0.6109, 0.0064], ["O", "4e", 0.206, 0.6718, 0.2067], ["O", "4e", 0.3389, 0.0547, 0.8872], ["O", "4e", 0.3441, 0.5045, 0.5864], ["O", "4e", 0.4594, 0.1215, 0.5629], ["O", "4e", 0.4671, 0.0684, 0.7466], ["O", "4e", 0.4728, 0.7088, 0.122]], "relaxed_in": "r²SCAN+U (U = 1 eV on V)", "before_relaxation": {"source": "a calculated one from the Materials Project", "space_group": "P2_1/c", "cell": {"a": 8.133, "b": 8.247, "c": 14.396, "beta": 106.32}, "sites": [["Cs", "4e", 0.1715, 0.0349, 0.2903], ["Al", "4e", 0.2159, 0.0339, 0.9685], ["V", "4e", 0.2858, 0.5537, 0.1412], ["H", "4e", 0.4737, 0.1508, 0.5033], ["H", "4e", 0.4748, 0.2123, 0.6079], ["P", "4e", 0.0055, 0.2251, 0.5407], ["P", "4e", 0.4976, 0.1073, 0.8551], ["O", "4e", 0.0638, 0.6183, 0.4212], ["O", "4e", 0.1027, 0.2175, 0.9671], ["O", "4e", 0.1303, 0.1453, 0.6297], ["O", "4e", 0.1459, 0.6147, 0.0072], ["O", "4e", 0.2038, 0.6718, 0.2075], ["O", "4e", 0.3414, 0.0557, 0.8897], ["O", "4e", 0.3439, 0.5064, 0.5869], ["O", "4e", 0.4565, 0.1178, 0.5657], ["O", "4e", 0.4653, 0.067, 0.7479], ["O", "4e", 0.4732, 0.7101, 0.1222]]}}, "values": {"formation_energy_eV_per_atom": -2.452, "energy_above_hull_meV_per_atom": 0, "band_gap_eV": 2.63, "gap_is_direct": true, "least_direct_gap_eV": 2.63, "density_g_per_cm3": 3.26, "volume_Å3_per_atom": 13.04, "magnetic_order": "antiferromagnetic", "kind_of_order_is_decided_in_this_method": false, "net_moment_μB_per_formula_unit": 0.0, "dimensions_of_bonding": 3, "is_polar": false, "nearest_neighbours_Å": {"H–O": 0.96, "P–O": 1.51, "V–O": 1.59, "Al–O": 1.72, "Cs–O": 3.13}, "neighbours": {"Cs": "11 O at 3.13 to 3.57 Å [1 more O at 3.74 Å]", "Al": "4 O (1 at 1.72, 2 at 1.74 and 1 at 1.75 Å) [AlO₄ tetrahedron]", "V": "5 O (1 at 1.59 and 4 at 1.99 to 2.03 Å) [VO₅ square pyramid; 1 more O at 2.47 Å]", "H1": "1 O at 0.97 Å, facing 1 O at 1.95 Å (O–H···O 174°)", "H2": "1 O at 0.96 Å, facing 1 O at 2.48 Å (O–H···O 140°)", "P1 and P2": "4 O at 1.51 to 1.55 Å", "O1 and O2": "1 P at 1.55 Å, 1 Al at 1.74 to 1.75 Å (P–O–Al 127 to 138°) and 1 Cs at 3.14 to 3.37 Å", "O3": "1 P at 1.53 Å, 1 V at 2.00 Å (P–O–V 131°) and 2 Cs at 3.30 and 3.44 Å", "O4, O9 and O10": "1 P at 1.51 to 1.53 Å, 1 V at 1.99 to 2.03 Å (P–O–V 130 to 137°) and 1 Cs at 3.13 to 3.33 Å", "O5": "1 V at 1.59 Å and 2 Cs at 3.18 and 3.25 Å", "O6": "1 P at 1.54 Å and 1 Al at 1.72 Å (P–O–Al 156°)", "O7": "1 P at 1.55 Å, 1 Al at 1.74 Å (P–O–Al 143°) and 1 Cs at 3.57 Å", "O8": "2 H at 0.96 and 0.97 Å (107° apart) and 1 Cs at 3.33 Å"}, "shortest_distances_of_other_pairs_Å": {"Cs–P": 3.73, "Al–Al": 3.87}, "lowest_mixture_of_other_formulas": [{"formula": "CsVO(PO4)", "space_group": "P2_12_12_1", "share_of_atoms": 0.471, "formation_energy_eV_per_atom": -2.563, "structure_is_from": "the Materials Project"}, {"formula": "AlPO4·2H2O", "space_group": "P2_1/c", "share_of_atoms": 0.353, "formation_energy_eV_per_atom": -2.042, "structure_is_from": "the Materials Project"}, {"formula": "AlPO4", "space_group": "P3_221", "share_of_atoms": 0.176, "formation_energy_eV_per_atom": -2.959, "structure_is_from": "the Materials Project"}], "energy_above_that_mixture_meV_per_atom": -3}, "notes_on_the_results": {"notes": ["DFT reaches this structure both by itself and after a learned potential has taken the relaxation's first steps. No distortion of lower symmetry was looked for, except any that an order of spins or orbitals brings, so the crystal may be unstable against one.", "The lowest orders that were compared lie within 1 meV per magnetic atom of each other, so in this method the crystal would order only below about 10 K, if at all, unless other pairs of spins couple more strongly.", "Through its 4 O, Al shares corners with 4 P. Through its 5 O, V shares corners with 4 P. Through its 4 O, each P shares corners with 2 Al and 2 V. That count leaves out Cs.", "The formation energy is relative to bcc Cs, fcc Al, V's fitted energy, H₂ molecules, black P (measured enthalpies usually start from red P or else from white P, which lies higher) and O₂'s fitted energy.", "The relaxed crystal is itself among the listed phases, one from the Materials Project, and the Materials Project or the COD lists a sample in its space group.", "The magnetic order is undecided, since the lowest states are too close to rank with confidence.", "The gap depends on the order: in r²SCAN+U and on the same k-points, another state, with a net moment of 0.5 μB per formula unit, has a gap that is 0.11 eV narrower.", "Occupations of the d shells' natural orbitals, out of 1 for each spin, with U = 1 eV on V: V, majority 0.99, 0.37, 0.29 × 2, 0.22 and minority 0.32, 0.22 × 2, 0.21, 0.08.", "The electrons with a U may settle in several states, and this is the lowest that a search found in this cell.", "The band gap is direct, at the zone-boundary point k = (0.5, 0.5, 0). The conduction bands are as low at the zone-boundary point k = (0, 0.5, 0), to within 0.01 eV. Here k is in the reciprocal axes of the conventional cell."]}, "run_times": {"relaxation_and_ground_state": ["The learned potential PET-OMat, first guess at the structure, which DFT may not use (68 atoms): 30 s on 4 vCPUs (AMD EPYC).", "r²SCAN+U single point, 25 runs: from 11 s (68 atoms, 12 k-points, light settings) to 1.8 min (68 atoms, 48 k-points, spin-polarised) on 16 vCPUs (AMD EPYC), summing to 14 min.", "r²SCAN+U search for the lowest filling of the orbitals, 3 runs (68 atoms, 4 k-points, spin-polarised, light settings): 34 to 74 s each on 16 vCPUs (AMD EPYC), summing to 2.9 min.", "r²SCAN+U relaxation, 2 runs (68 atoms, 12 k-points, spin-polarised): 48 s (6 steps) and 84 s (11 steps) on 16 vCPUs (AMD EPYC).", "r²SCAN+U single point with band energies, 2 runs (68 atoms, 48 k-points, spin-polarised): 3.0 min (bands at 53 k-points) and 3.4 min (bands at 80 k-points) on 16 vCPUs (AMD EPYC).", "Together these used 7.0 vCPU-hours."]}}